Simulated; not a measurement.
{"formula": "La4SeBr5", "space_group": "C2/m", "property": "relaxed structure and formation energy", "method": {"name": "r²SCAN+rVV10", "program": "dft"}, "notes": ["The hull is built from a list of measured and predicted phases of these elements, in the same method. Most of those were relaxed by a learned potential and then loosely by DFT, which in a few left the potential's cell as it was.", "The states at the Fermi level are averaged over about 0.1 eV.", "A label such as La1 counts that element's sites, in the structure's order.", "Our list of phases has no other structure of this formula, so none was compared."], "values": {"formation_energy_eV_per_atom": -1.999, "energy_above_hull_meV_per_atom": 27, "cohesive_energy_eV_per_atom": 4.7, "band_gap_eV": 0.0, "states_at_fermi_level_per_eV_per_atom": 0.26, "unenhanced_sommerfeld_coefficient_mJ_per_K2_per_mol_of_atoms": 0.6, "density_g_per_cm3": 5.3, "volume_Å3_per_atom": 32.4, "magnetic_order": "none", "dimensions_of_bonding": 3, "is_polar": false, "nearest_neighbours_Å": {"La–Se": 2.85, "La–Br": 3.05}, "neighbours": {"La1": "1 Se at 2.85 Å and 5 Br (2 at 3.06, 1 at 3.11 and 2 at 3.15 Å) [LaSeBr₅ octahedron, angles 82 to 96°]", "La2": "2 Se at 2.89 Å and 4 Br (1 at 3.05, 1 at 3.10 and 2 at 3.13 Å) [LaSe₂Br₄ octahedron, angles 83 to 95°]", "Se": "6 La (2 at 2.85 and 4 at 2.89 Å)", "Br1": "4 La at 3.13 Å", "Br2": "4 La (1 at 3.10, 1 at 3.11 and 2 at 3.15 Å)", "Br3": "3 La (1 at 3.05 and 2 at 3.06 Å)"}, "lowest_mixture_of_other_formulas": [{"formula": "La2SeBr2", "space_group": "P-3m1", "share_of_atoms": 0.5, "formation_energy_eV_per_atom": -2.162, "structure_is_by_analogy": true}, {"formula": "LaBr", "space_group": "P6_3/mmc", "share_of_atoms": 0.267, "formation_energy_eV_per_atom": -1.605, "structure_is_by_analogy": true}, {"formula": "La2Br5", "space_group": "P2_1/m", "share_of_atoms": 0.233, "formation_energy_eV_per_atom": -2.213, "structure_is_from": "the Materials Project"}], "energy_above_that_mixture_meV_per_atom": 27}, "structure": {"cell": {"a": 18.689, "b": 4.138, "c": 8.713, "beta": 105.9}, "sites": [["La", "4i", 0.1583, 0, 0.0824], ["La", "4i", 0.5019, 0, 0.2319], ["Se", "2a", 0, 0, 0], ["Br", "2c", 0, 0, 0.5], ["Br", "4i", 0.3311, 0, 0.1831], ["Br", "4i", 0.3287, 0, 0.6519]], "relaxed_in": "r²SCAN+rVV10", "before_relaxation": {"source": "a calculated one from the Alexandria database", "space_group": "C2/m", "cell": {"a": 18.811, "b": 4.213, "c": 8.788, "beta": 103.75}, "sites": [["La", "4i", 0.1562, 0, 0.0799], ["La", "4i", 0.4993, 0, 0.2272], ["Se", "2a", 0, 0, 0], ["Br", "2c", 0, 0, 0.5], ["Br", "4i", 0.3288, 0, 0.175], ["Br", "4i", 0.3335, 0, 0.6634]]}}, "notes_on_the_results": {"notes": ["DFT reaches this structure both by itself and after a learned potential has taken the relaxation's first steps. No distortion of lower symmetry was looked for, except any that an order of spins or orbitals brings, so the crystal may be unstable against one.", "Through its 1 Se and 5 Br, La1 shares edges with 8 La, and corners with 2 La (La–Se/Br–La 172 to 180°). Through its 2 Se and 4 Br, La2 shares edges with 8 La, and corners with 5 La (La–Se/Br–La 172 to 180°).", "The formation energy is relative to double hcp La, trigonal Se and solid Br₂.", "No lower state came from starting with parallel or opposed spins."], "on_the_method": {"known_error": "On compounds with a large volume per atom in our tests, it missed measured formation enthalpies by 0.06 eV per atom and volumes by 1.7% on average. Its competing phases and elements may have used any of our builds. Put on one zero, their energies agreed within 0.13 meV per atom in nine of ten, but about one magnetic run in fifty ended in another state."}}, "run_times": {"relaxation_and_ground_state": ["The learned potential PET-MAD, first guess at the structure, which DFT may not use (10 atoms): 10 s on 4 vCPUs (AMD EPYC).", "r²SCAN+rVV10 single point, 5 runs (10 atoms): from 13 s (80 k-points, light settings) to 39 s (36 k-points, spin-polarised) on 4 vCPUs (Intel Xeon), summing to 2.0 min.", "r²SCAN+rVV10 single point, 9 runs: from 9 s (10 atoms, 64 k-points, spin-polarised, light settings) to 34 s (20 atoms, 40 k-points, spin-polarised, light settings) on 16 vCPUs, summing to 3.0 min.", "r²SCAN+rVV10 relaxation, 2 runs (10 atoms): 16 s (60 k-points, 5 steps) and 23 s (135 k-points, 7 steps) on 16 vCPUs (Intel Xeon).", "r²SCAN+rVV10 single point with band energies (10 atoms, 160 k-points, bands at 204 k-points): 17 s on 16 vCPUs (Intel Xeon).", "Together these used 72 vCPU-minutes."]}}